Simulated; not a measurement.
{"formula": "Cs4Ge(P2Se6)2", "space_group": "Pca2_1", "property": "an insulator's band gap by Slater's half-occupation idea, a semilocal stand-in for GW", "method": {"name": "the DFT-1/2 method, starting from the crystal as relaxed in r²SCAN+rVV10", "program": "VASP 6.6.1; Quantum ESPRESSO 7.5 for the free atoms' tabulated potentials", "run_in": "PBEsol-1/2", "in_general": "Ferreira, Marques and Teles's method (2008) adds to PBEsol the change in an atom's potential on losing half an electron, cut off to give the widest gap. It is self-consistent, without spin–orbit coupling. Against Tran and Blaha's measured gaps (2017), ours average 0.3 eV too wide for 32 semiconductors (at worst 1.0), and too narrow for five wide-gap oxides (0.5), seven wide-gap halides (1.0), and copper(I) oxide and halides (0.9). Quantum ESPRESSO's atomic code gives that change in the potential, and VASP the levels. Our own scripts trim the change, add it to the PAW data, choose the shells and radii, and find the band edges.", "caveats": ["Its base functional and its rule for d shells were kept here partly because the alternatives overshot measured gaps further, and this crystal may have been among those compared."]}, "caution": "Some of these results are doubtful; see the notes after them.", "structure": {"cell": {"a": 14.257, "b": 7.589, "c": 24.61}, "sites": [["Cs", "4a", 0.035, 0.2347, 0], ["Cs", "4a", 0.124, 0.27, 0.3919], ["Cs", "4a", 0.1737, 0.6828, 0.1259], ["Cs", "4a", 0.1797, 0.7176, 0.7652], ["Ge", "4a", 0.0774, 0.1681, 0.6917], ["P", "4a", 0.0466, 0.726, 0.3038], ["P", "4a", 0.1002, 0.2267, 0.8372], ["P", "4a", 0.1074, 0.3346, 0.5562], ["P", "4a", 0.2069, 0.1105, 0.5766], ["Se", "4a", 0.0169, 0.7556, 0.0162], ["Se", "4a", 0.0557, 0.945, 0.2386], ["Se", "4a", 0.0591, 0.4791, 0.2613], ["Se", "4a", 0.0697, 0.4389, 0.6422], ["Se", "4a", 0.1041, 0.9384, 0.6283], ["Se", "4a", 0.1053, 0.9788, 0.8778], ["Se", "4a", 0.1347, 0.458, 0.8826], ["Se", "4a", 0.1408, 0.7798, 0.3685], ["Se", "4a", 0.1821, 0.1958, 0.1292], ["Se", "4a", 0.1889, 0.5322, 0.5166], ["Se", "4a", 0.1941, 0.2216, 0.759], ["Se", "4a", 0.2391, 0.9835, 0.5023]], "relaxed_in": "r²SCAN+rVV10", "starting_structure": "a measured one from the Crystallography Open Database"}, "values": {"band_gap_in_PBEsol-1/2_in_eV": 1.62, "excess_of_the_least_direct_gap_over_the_band_gap_in_PBEsol-1/2_in_eV": 0}, "notes_on_the_results": {"notes": ["Band gap in PBEsol-1/2, by VASP, on the structure that r²SCAN+rVV10 gave: 1.62 eV, direct, at Γ.", "In plain PBEsol, the valence top's projection on the atoms' orbitals is 94% Se p. Half an electron was taken from Se 4p.", "The radius was scanned on a coarser k-mesh, where plain PBEsol gives a gap of 1.29 eV. With Se 4p's potential cut off at 1.66, 1.94 and 2.27 Å, the gap is 1.51, 1.61 and 1.58 eV, so 2.02 Å was taken, at the peak of a curve through those.", "With the correction, the projection is 94% Se p at the valence top, and 56% Se p and 33% Ge s at the conduction bottom. Both edges have much Se p in them. The correction lowers all of a shell's orbitals alike, so the method is unreliable for such a gap.", "Band gap in r²SCAN+rVV10 itself, by our DFT code in the ground state: 1.56 eV, direct, at Γ."], "on_the_method": {"caveats": ["With the correction, the projection is 94% Se p at the valence top, and 56% Se p and 33% Ge s at the conduction bottom. Both edges have much Se p in them. The correction lowers all of a shell's orbitals alike, so the method is unreliable for such a gap."]}}, "run_times": {"this_calculation": ["VASP, PBEsol-1/2 ground state and band-edge search, with the coarser runs that choose the correction (84 atoms, 6 k-points): 2.9 h on 60 vCPUs (AMD EPYC)."]}}